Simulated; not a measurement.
{"formula": "SrCaMnWO6", "space_group": "F-43m", "property": "magnetocrystalline anisotropy and orbital moments", "method": {"name": "r²SCAN with spin–orbit coupling, in the projected form, by second variation", "program": "dft", "known_error": "On insulators with first-row d³ or high-spin d⁵ ions in our tests, it missed the measured anisotropy by up to 0.35 meV per magnetic atom. On eight of those in the DFT code, second variation missed by up to 0.13 meV, which was half of that crystal's measured value, and gave the wrong sign for one with a tiny anisotropy. r²SCAN has no unique form for spins that can tilt. On 60 random magnets with small cells, in the DFT code but with older PAW data and coarser k-meshes, the spin–orbit part in its multicollinear form, which we trust less, differed from the projected form's by a median of 21%, and had the other sign for 6. In the projected form, second variation came within 10% of self-consistent runs for 56 of the 58 of those that had both."}, "notes": ["In the calculated order, spins are opposed in half of the Mn–Mn pairs at 5.66 Å and in all at 8.00 Å. The real crystal's pattern can be another.", "Spin–orbit coupling is added to the collinear state by second variation. In r²SCAN the spin moments within atomic spheres are Mn ±4.07 μB. This calculation leaves out the U, so its moments and gap differ from the ground state's. Without spin–orbit coupling, and on a rough k-mesh, the gap is about 1.0 eV.", "The anisotropy is for 0 K, and includes the dipolar energy. We haven't tested the orbital moments against measurements.", "The remaining notes are on the crystal's structure and ground state.", "In our tests on oxides of divalent Mn or Ni, the gap in r²SCAN with a U was mostly too narrow, by up to 1.8 eV.", "r²SCAN+U can choose the wrong magnetic order, or give one to a crystal that really has none."], "values": {"anisotropy_constant_MJ_per_m3": -0.078, "anisotropy_energy_meV_per_magnetic_atom": -0.062, "easy_plane_at_right_angles_to": "[1 −1 1]", "direction_is_clear_of_the_known_error": false, "orbital_moments_μB": {"spins along [1 −1 1]": {"Mn": 0.019, "O": -0.002}, "spins along [110]": {"Mn": 0.019, "O": -0.002}}}, "structure": {"cell": {"a": 8.003}, "sites": [["Sr", "4a", 0, 0, 0], ["Ca", "4b", 0.5, 0.5, 0.5], ["Mn", "4c", 0.25, 0.25, 0.25], ["W", "4d", 0.75, 0.75, 0.75], ["O", "24g", 0.5117, 0.25, 0.25]], "relaxed_in": "r²SCAN+U (U = 1.7 eV on Mn and 3 eV on W)", "starting_structure": "a calculated one from the Materials Project"}, "ground_state": {"method": "r²SCAN+U", "program": "dft", "energy_above_hull_meV_per_atom": 95, "magnetic_order": "antiferromagnetic"}, "notes_on_the_results": {"notes": ["The spins come out lying in the plane at right angles to [1 −1 1]. Along [1 −1 1] they cost 0.062 meV per magnetic atom more, so K = −0.078 MJ/m³. In our tests on insulators semilocal functionals have missed by as much as this K, so which direction is easiest is in some doubt. The order has less symmetry than the crystal, and this is for the domain whose spins are reversed by the shortest step along [101] and kept by that along [011].", "In meV per magnetic atom, the energy along [110] less that along [1 −1 1] is made of −0.011 from spin–orbit coupling in second variation and −0.051 from the dipolar fields between the atoms (without a sample's shape). Half the change in each element's spin–orbit energy is Sr +0.000, Ca +0.000, Mn −0.002, W −0.009, O +0.000. That splits what two elements cause together equally between them, and would add up to the first part if second order were exact.", "Orbital moments are means over a site's atoms, projected on orthogonalised (Löwdin) atomic orbitals, in second variation, and positive where parallel to the atom's spin.", "The dipolar part is summed over the spin density of the run without spin–orbit coupling. It leaves out each atom's field on itself, taking an atom to be all the points that lie nearest to it.", "In its projected form, r²SCAN sees the spin density only along the direction that is being tested, so a tilt of the spins away from that direction has no exchange field.", "The finest k-mesh has 256 points, with a smearing of 0.05 eV. The directions are compared by their free energies at that smearing. The PAW data and the cutoff, of 594 eV, are the defaults of the DFT code."]}, "run_times": {"this_property": ["r²SCAN single point (20 atoms, 32 k-points, spin-polarised): 15 s on 4 vCPUs (Intel Xeon).", "NumPy and SciPy, dipolar sum over the spin density: 12 s on 4 vCPUs (Intel Xeon).", "r²SCAN single point with force-theorem magnetic anisotropy, continued from the converged state, 2 runs (20 atoms, 32 k-points, spin-polarised): 47 s and 2.0 min (256-point k-mesh for the non-self-consistent bands) on 4 vCPUs (Intel Xeon).", "Together these used 13 vCPU-minutes."]}}